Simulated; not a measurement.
{"formula": "Zn4Se3S", "space_group": "P-43m", "property": "point defect", "of": {"defect": "S on Zn's site"}, "method": {"name": "DD-RSH-CAM supercell at one k-point, with the atoms relaxed from where r²SCAN left them after a search in PBEsol, and corrected for its size, with r²SCAN's changes of energy in a larger supercell of 96 atoms", "program": "VASP 6.6.1, with our DFT code for the band gap and the permittivities, and pydefect 0.10.1 for the correction", "known_error": "This sort of defect wasn't checked systematically, but donors' levels deeper than 0.1 eV were 0.4 eV from measured ones on average, and anion vacancies' 0.2 eV; those tests had no larger supercell and no relaxation in the hybrid."}, "notes": ["Only the nearest neighbours are listed, so longer bonds may be left out.", "The remaining notes are on the crystal's structure and ground state.", "The gap in r²SCAN is typically 20 to 30% too narrow, by our tests."], "caution": "Some of these results are doubtful; see the notes after them.", "values": {"host_band_gap_eV": 3.21, "stable_charges": [2, 1, 0, -1, -2], "transition_levels": [{"charges": "+2/+1", "above_valence_band_eV": 0.34, "below_conduction_band_eV": 2.87}, {"charges": "+1/0", "above_valence_band_eV": 0.78, "below_conduction_band_eV": 2.44}, {"charges": "0/-1", "above_valence_band_eV": 2.08, "below_conduction_band_eV": 1.14}, {"charges": "-1/-2", "above_valence_band_eV": 2.13, "below_conduction_band_eV": 1.08}], "capture_of_a_carrier": {"charge_before": -1, "captures": "hole", "zero_phonon_line_eV": 2.08, "relaxation_energy_eV": 1.4, "mean_phonon_energy_meV": null, "huang_rhys_factor": null, "classical_barrier_to_nonradiative_capture_eV": null, "emission_peak_if_radiative_eV": 0.68, "emission_width_at_300_K_eV": 0.64}}, "structure": {"cell": {"a": 5.597}, "sites": [["Zn", "4e", 0.2436, 0.2436, 0.2436], ["Se", "3c", 0, 0.5, 0.5], ["S", "1a", 0, 0, 0]], "relaxed_in": "r²SCAN", "starting_structure": "an ordered model of a disordered alloy, made by putting other elements into a structure from the Materials Project or the Crystallography Open Database and relaxing it with the learned potential PET-OMat"}, "ground_state": {"method": "r²SCAN", "program": "our DFT code", "energy_above_hull_meV_per_atom": 7, "magnetic_order": "none"}, "notes_on_the_results": {"notes": ["Charges from +4 to −2 were calculated, in a supercell of 48 atoms whose images lie 9.7 Å apart. There, at one mean-value k-point, away from Γ, VASP relaxed 25 defect structures with PBEsol, and then, with r²SCAN, the best at each charge that the defect held. A relaxation stops, often at its first step in the second functional, once it is predicted to gain under 4 meV more in the first or 8 meV in the second, and that gain is counted. One that runs out of steps may have up to 50 meV left. The size correction (after Kumagai and Oba) uses a static permittivity of 9.3.", "VASP then relaxed the perfect cell and five of the defect's structures in DD-RSH-CAM, on the same lattice. The perfect cell's atoms moved by up to 0.03 Å, which gained 0.01 eV, and the defect's structures were given the same moves beforehand. The valence-band top is the perfect cell's highest level, moved by r²SCAN's step from its k-point to the true top. The gap of 3.21 eV is DD-RSH-CAM's by our DFT code on r²SCAN's structure, less the 0.01 eV by which relaxing narrowed it at the cell's k-point. DD-RSH-CAM's share of exact exchange falls from 100% at short range to 16% at long range, which is the inverse of the crystal's electronic permittivity, and is half way between at 0.4 Å.", "With r²SCAN, VASP also relaxed the states that are stable or nearly so in a larger supercell, of 96 atoms whose images lie 13.7 Å apart, and corrected them likewise. That changed their energies by +0.02 eV at +2, −0.02 eV at +1, −0.03 eV at 0, +0.01 eV at −1 and +0.12 eV at −2. DD-RSH-CAM wasn't run in that cell, and its energies at those charges are given the same changes.", "As the Fermi level rises through the gap, the defect's charge goes from +2 to +1, then 0, then −1, then −2. (+2/+1) lies 0.34 eV above the valence-band top and 2.87 eV below the conduction-band bottom. (+1/0) lies 0.78 eV above the valence-band top and 2.44 eV below the conduction-band bottom. (0/−1) lies 2.08 eV above the valence-band top and 1.14 eV below the conduction-band bottom. (−1/−2) lies 2.13 eV above the valence-band top and 1.08 eV below the conduction-band bottom.", "Counting from the valence-band top, the study from r²SCAN's energies, in HSE06's gap of 2.6 eV, has (+2/+1) at 0.02 eV; (+1/0) at 0.46 eV; (0/−1) at 1.70 eV; (−1/−2) at 1.71 eV. That puts (+2/+1) 2.56 eV, (+1/0) 2.12 eV, (0/−1) 0.88 eV and (−1/−2) 0.87 eV below HSE06's conduction-band bottom.", "At a charge of +2, it has 3 Se at 2.27 Å, where Zn had 1 S at 2.37 Å and 3 Se at 2.44 Å, and lies 0.3 Å off the site. At a charge of +1, with one unpaired electron and 81% of the atoms' spin on one S and three Se, it has 3 Se at 2.36 Å, where Zn had 1 S at 2.37 Å and 3 Se at 2.44 Å, and lies 0.5 Å off the site. At a charge of 0, it has 3 Se at 2.38 to 2.47 Å, where Zn had 1 S at 2.37 Å and 3 Se at 2.44 Å, and lies 0.9 Å off the site. At a charge of −1, with one unpaired electron and 52% of the atoms' spin on one S, it has 1 S at 2.04 Å and 1 Zn at 2.48 Å, where Zn had 1 S at 2.37 Å and 3 Se at 2.44 Å, and lies 1.4 Å off the site, and one S atom has moved 0.8 Å away from the defect's site. At a charge of −2, it has 1 S at 2.03 Å and 1 Zn at 2.28 Å, where Zn had 1 S at 2.37 Å and 3 Se at 2.44 Å, and lies 1.7 Å off the site, and one S atom has moved 1.1 Å away from the defect's site.", "The defect's own relaxation in DD-RSH-CAM gained 0.19 eV at +2, 0.10 eV at +1, 0.05 eV at 0, 0.08 eV at −1 and 0.07 eV at −2.", "At a charge of −1 the defect can capture a hole from the valence-band top, which frees 2.08 eV. The atoms then rearrange, by 15.7 amu^½ Å in mass-weighted distance, and give 1.40 eV to phonons, so the emission peaks at 0.68 eV. Of that relaxation, 0.10 eV is the correction for the cell's size, mostly for the ions' polarisation beyond it. The motion and its forces are only those within the cell. An atom moves by 1.5 Å or more, so that distance is too long if a like site lies nearer. By the forces that set off that motion, the phonons' mean energy is 12 meV, and so the Huang–Rhys factor is 118. That makes the band 0.30 eV wide at half its height in the cold, and 0.64 eV at 300 K. The two states' parabolas cross 0.08 eV up, which is the classical barrier to capture without light. Any error in DD-RSH-CAM's gap passes into these energies. One pair of parabolas doesn't describe so long a move, so the phonons' energy, the Huang–Rhys factor and the barrier can't be trusted. This hybrid's light wasn't checked against measurement.", "The charge −1 is stable by only 0.02 eV, which is within this method's error, so it may not be stable at all."]}, "run_times": {"this_property": ["Our DFT code, r²SCAN DFPT permittivity and Born charges with their ground state (8 atoms, 5×5×5 k-mesh, 5×5×5 k-mesh for the density and further k-points of its own for the field's response): 40 s on 4 vCPUs (Intel Xeon).", "Our DFT code, RPA@r²SCAN dielectric matrix at one q-point with its ground state (8 atoms, 4 k-points, 732 empty bands, 150 eV screening cutoff): 12 s on 16 vCPUs (AMD EPYC).", "Our DFT code, DD-RSH-CAM single point (8 atoms, 54 k-points): 19 s on 16 vCPUs (AMD EPYC).", "Our DFT code, r²SCAN single point (8 atoms, 54 k-points): 5 s on 4 vCPUs (AMD EPYC).", "Our DFT code, HSE06 single point (8 atoms, 54 k-points): 9 s on 16 vCPUs (AMD EPYC).", "Our DFT code, r²SCAN single point with band energies (8 atoms, 108 k-points, bands at 4 k-points): 7 s on 4 vCPUs (AMD EPYC).", "Our DFT code, r²SCAN DFPT Γ-point phonons, permittivity and Born charges with their ground state (8 atoms, 5×5×5 k-mesh, 5×5×5 k-mesh for the density and further k-points of its own for the field's response): 20 s on 16 vCPUs (AMD EPYC).", "pydefect, finite-size charge corrections, 32 runs: 2 to 3 s each on 4 vCPUs (AMD EPYC), summing to 71 s.", "Its runs, timed or not, include those on the perfect crystal, and the semilocal search for the defect's structures."]}}